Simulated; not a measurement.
{"formula": "AgPdIO6", "space_group": "P-31c", "property": "effective masses", "method": {"name": "r²SCAN without spin–orbit coupling or phonons, as the bare bands' conductivity masses, averaged over each edge's carriers at 300 K", "program": "The DFT code and BoltzTraP2 26.3.1"}, "notes": ["A carrier's mass is the harmonic mean over directions.", "The distance to the next band is the least at one k-point, among the states within 0.1 eV of the edge.", "Spin–orbit coupling on its heavy atoms can change the masses markedly.", "Coordinates of k are in the reciprocal axes of the conventional cell.", "The remaining notes are on the crystal's structure and ground state.", "r²SCAN puts Cu's and Ag's filled d levels too high, so such a compound's gap is typically 0.8 to 1.5 eV too narrow, and can close."], "caution": "Some of these results are doubtful; see the notes after them.", "structure": {"cell": {"a": 5.167, "c": 10.122}, "sites": [["Ag", "2b", 0, 0, 0], ["Pd", "2c", "1/3", "2/3", 0.25], ["I", "2d", "2/3", "1/3", 0.25], ["O", "12i", 0.0144, 0.3729, 0.6445]], "relaxed_in": "r²SCAN", "starting_structure": "a calculated one from the Alexandria database"}, "values": {"electron_mass_mₑ": 1.4, "electron_masses_by_direction_mₑ": {"in the ab plane": 1.3, "along c": 1.5}, "electron_density_of_states_mass_mₑ": 4.3, "effective_density_of_conduction_states_at_300_K_per_cm3": 2.3e+20, "conduction_bottom_at": "near k = (0.22, 0.22, 0.47)", "distance_to_the_next_conduction_band_eV": 0.12, "hole_mass_mₑ": 1.7, "hole_masses_by_direction_mₑ": {"in the ab plane": 2.1, "along c": 1.2}, "hole_density_of_states_mass_mₑ": 3.4, "effective_density_of_valence_states_at_300_K_per_cm3": 1.6e+20, "valence_top_at": "Γ", "distance_to_the_next_valence_band_eV": 0.0}, "ground_state": {"method": "r²SCAN", "program": "dft", "energy_above_hull_meV_per_atom": 0, "magnetic_order": "none"}, "notes_on_the_results": {"notes": ["Two bands meet at the valence top, to within 5 meV.", "The gap of these bands, 1.05 eV, is well under HSE06's with spin–orbit coupling, 1.92, so their edges may be other states than the real ones, or have other shapes."], "on_the_method": {"known_error": "These bands' gap is far from HSE06's, which our tests don't cover, and a light band's mass can then be off by a factor of two or more."}}, "run_times": {"this_property": ["r²SCAN single point with band energies, 2 runs (18 atoms, 48 k-points): 10 s (bands at 1 k-point) and 17 s (bands at 35 k-points) on 4 vCPUs (Intel Xeon).", "r²SCAN single point with band energies, 4 runs (18 atoms, 48 k-points): from 24 s (bands at 218 k-points) to 58 s (bands at 320 k-points) on 16 vCPUs (Intel Xeon), summing to 2.7 min.", "BoltzTraP2, band interpolation and Boltzmann transport (18 atoms, 7 bands, 462 irreducible k-points): 7 s on 4 vCPUs (AMD EPYC).", "Together these used 45 vCPU-minutes."]}}